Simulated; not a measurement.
{"step": "TiI4* + Si* → TiI3* + SiI*", "covered_by": "Si*, 12 in the cell, or 8.8 a nm²", "face": "C54-TiSi₂(111)", "about": "Part of a network of reactions for the thermal atomic layer deposition of TiSi2 on itself. The slab was cut from the crystal at rev-vdW-DF2's lattice (a = 4.805, b = 8.267, c = 8.541 Å), and is 6.9 Å thick, with its lowest 42% of atoms held and Si outermost. In rev-vdW-DF2 it had the lowest surface energy of 26 endings of 9 low-index faces that aren't polar, each in its smallest cell, at chemical potentials midway between those of the film's equilibria with its two neighbouring solids. In rev-vdW-DF2's tests of this slab with Cl, CO and an adatom, a finer k-mesh than the energies' moved an energy of adsorption by up to 0.01 eV (1.1%), a wider cell (where the site was the same) by 0.006 eV (0.5%), and more held layers by 0.04 eV (3.5%), where the percentages are of those energies' mean size. The film is taken to be this form of the crystal, though it may grow in another, or be amorphous.", "method": "Plane-wave PAW DFT in our DFT code. rev-vdW-DF2 made the structures and vibrations, from starts that learned potentials proposed, and r²SCAN+rVV10, optB88-vdW and RPBE are single points on those structures. optB88-vdW is close kin to rev-vdW-DF2, so their agreement shows little. RPBE has no dispersion, so it binds large fragments too weakly, to the slab and to each other. A star marks what is adsorbed. Energies are electronic, with no zero-point energy unless they say so. PET-MAD ran with D3 dispersion. The slab is Ti24Si48, with its lowest 30 atoms held, in a cell of 1.36 nm² by 25 Å, with a dipole correction. Its k-mesh is 2×2 shifted for structures and 3×3 for energies, which are extrapolated from a Gaussian smearing of 0.2 eV. Each energy had a search for lower electronic states. rev-vdW-DF2's also tested for a magnet, and the other methods have spin only where it found one. In a bond or a structure the slab's atoms are marked (s) and the layer's (l), and z is from the slab's highest atom under the layer alone. Atoms count as bonded within 1.22 times the sum of their covalent radii plus 0.1 Å, and hollows of different stacking aren't told apart. Wavenumbers are with the slab held still, so by the reduced mass the stretch of a bond to one of its atoms is too low, by up to about half where that atom is much the lighter. The layer is held still too, so the stretch of a heavy atom's bond to one of its light atoms can be several times too low. The layer serves as the surface. Its atoms stay near their places in the lowest arrangement found in which all touch the slab, and none of the slab's moves by over about 1.8 Å. Each energy is taken against that layer alone. Whatever the equation names is added to the whole layer. Whether such a layer would form, or last at a process's temperature, isn't tested here. Each reactant and product is at its lowest found, in a cell of its own with the whole layer.", "the_layer_alone_in_rev-vdW-DF2": {"copies_by_their_bonds": {"Si to 4 Si and 2 Ti": 6, "Si to 2 Si and 1 Ti": 6}, "contacts_of_bonding_length_between_copies": {"Si–Si": 12}, "it_rebuilds_the_face": "It moves atoms of the slab by up to about 1.2 Å."}, "search": "The learned potential PET-MAD began 18 scans and 40 guesses with the bonds half made, and refined the lowest. DFT tried 3 of its lowest paths, and a lower one may exist. Moves between sites are taken to be faster than the step.", "known_errors": ["Against 15 barriers of small molecules on Ru, Rh, Ir and NiAl, derived from measurements (three are those of functionals that match molecular beams, one of them RPBE), the mean absolute error was 0.41 eV (46% of the mean size) in rev-vdW-DF2, 0.50 (55%) in r²SCAN+rVV10, 0.35 (39%) in optB88-vdW and 0.16 (18%) in RPBE. On average rev-vdW-DF2 put the 7 from the gas 0.56 eV (77%) too low, the 5 splittings on the surface 0.29 eV (31%) too low and the 3 recombinations 0.28 eV (22%) too high. In rev-vdW-DF2, 29 differences between them of over 0.2 eV (0.87 on average) were 58% off, and 86% had the right sign. So rev-vdW-DF2 missed our pass mark (0.2 eV and 25%, with differences under 50% off and 85% right in sign). RPBE met it. Trends between faces are barely tested. No measured case had a halogen, a precursor or a large ligand, or was on Mo or a silicide.", "In all 26 whole reactions that were checked against tabulated enthalpies (of metal halides, carbonyls and RuO₄), all four methods put the way from the gaseous precursor to the film too far uphill, by a mean 1.6 to 1.9 eV a molecule (47% to 57% of the mean size). Their spread doesn't show this error, and how it's shared among the steps is unknown.", "That check is of clean faces. Among spectators only two values were checked, water's binding among O on Ru and CO's barrier to burning among O on Rh (with 0.44 of a layer, against the measured 0.5), and the mean absolute error was 0.18 eV (20% of the mean size) in rev-vdW-DF2, 0.33 (37%) in r²SCAN+rVV10, 0.18 (21%) in optB88-vdW and 0.27 (30%) in RPBE. These are too few for a pass.", "A lower arrangement may exist. A fragment that is no step's reactant has seldom had such a start.", "Of 161 random states and tops on covered faces, a search twice as long from another seed found one lower by over 0.1 eV for 29 (18%), by 1.12 eV at most, and only a higher one for 25. It found one for 1 of the 2 that had none.", "In 14 random cases with no spin in the narrower cells, VASP's r²SCAN+rVV10 gave the saddles' heights over their two ends within 0.008 eV of this program's on average (1.0% of their mean size), and 0.04 eV at worst."], "outcome": "The top is a saddle that was converged on DFT's forces, with a negative curvature along its mode. DFT relaxations from its two sides gave the structures before and after it. Those could stop at 0.05 eV/Å, so either may be a shelf and no true minimum.", "top_above_the_reactants_eV": {"covered": {"rev-vdW-DF2": 0.34, "r²SCAN+rVV10": 0.42, "optB88-vdW": 0.39, "RPBE": 0.75, "range": "0.41 eV, 86% of their mean size (0.08 eV without RPBE)"}, "clean": {"rev-vdW-DF2": 0.11, "r²SCAN+rVV10": 0.19, "optB88-vdW": 0.24, "RPBE": 0.35}}, "rise_of_the_top_from_the_clean_face_eV": {"rev-vdW-DF2": 1.13, "r²SCAN+rVV10": 1.21, "optB88-vdW": 0.98, "RPBE": 1.04, "range": "0.23 eV, 21% of their mean size (0.23 eV without RPBE)", "signs": "agree"}, "rates": {"about": "By transition-state theory, at kT/h over the highest in free energy of the top and the two sides, with no tunnelling, diffusion or count of equivalent paths. Where two fragments meet, a constant is per site, and is to be multiplied by both coverages. The adsorbate's atoms vibrate harmonically on a rigid slab, with imaginary modes and those under 50 cm⁻¹ raised to that, which understates the entropy of what is loosely bound. They leave out the layer's own vibrations and the entropy of its arrangements. The products apart have no energy here, so no rise to them is counted.", "°C": [200, 300, 400], "forward": {"rev-vdW-DF2_zero_point_change_to_the_top_eV": -0.01, "rev-vdW-DF2_prefactor_over_the_top_at_300_°C_per_s": "1.7e+12", "log10_rate_constant_per_s": {"rev-vdW-DF2": [8.7, 9.3, 9.8], "r²SCAN+rVV10": [7.8, 8.6, 9.1], "optB88-vdW": [8.2, 8.9, 9.4], "RPBE": [4.4, 5.8, 6.7], "range": [4.3, 3.5, 3.1], "range_without_RPBE": [0.9, 0.7, 0.7]}}}, "in_rev-vdW-DF2": {"apart": {"TiI4*": "Ti to 1 Si", "Si*": "Si to 4 Si and 1 Ti"}, "along_the_path": {"before": {"eV_against_the_top_on_the_structures_mesh": -0.25, "parting_Ti1–I5_Å": 2.58, "forming_I5–Si6_Å": 5.03, "bonded": "Ti to 1 Si; Si to 4 Si and 1 Ti"}, "top": {"eV_against_the_top_on_the_structures_mesh": 0.0, "parting_Ti1–I5_Å": 2.83, "forming_I5–Si6_Å": 3.13, "bonded": "Ti to 2 Si; Si to 4 Si and 1 Ti"}, "after": {"eV_against_the_top_on_the_structures_mesh": -0.76, "parting_Ti1–I5_Å": 5.07, "forming_I5–Si6_Å": 2.48, "bonded": "Ti to 3 Si; Si to 4 Si and 1 Ti"}}, "at_the_top": {"bonds_to_the_slab_Å": {"Ti1–Si(l)": [2.54, 2.76], "Si6–Si(l)": [2.46, 2.74], "Si6–Si(s)": [2.52, 2.68], "Si6–Ti(s)": [2.85]}, "own_bonds_Å": {"Ti1–I2": 2.71, "Ti1–I3": 2.73, "Ti1–I4": 2.72, "Ti1–I5": 2.83, "I5–Si6": 3.13}, "bader_charge_e": -0.12, "bader_charges_e": {"Ti1": 1.45, "I2": -0.44, "I3": -0.47, "I4": -0.43, "I5": -0.37, "Si6": 0.15}, "work_function_eV": {"the_layer_alone": 5.03, "with_it": 5.42}, "wavenumbers_cm-1": "31i 17 21 24 43 48 52 74 76 77 91 117 126 175 195 219 231 242", "structure_Å": "Ti1 0.00 0.00 3.05; I2 -2.69 -0.11 3.32; I3 -0.08 2.66 3.64; I4 2.70 0.01 3.36; I5 0.10 -2.63 4.08; Si6 0.66 -3.97 1.30; Si(l) 0.68 0.98 0.57; Si(l) -0.42 -1.47 1.03; Ti(s) -0.22 -2.96 -1.21; Si(s) 1.84 -4.40 -1.07; Si(s) -1.12 -5.23 0.03; Si(l) 2.74 -5.28 1.11"}}, "notes": ["The equation's Si* is a further atom on the whole layer, which is often bound more weakly than the layer's own, and its coverage isn't the layer's. Handing the same piece to the layer's own atoms is another step, the plain splitting."], "doubts": ["Some of these results are doubtful; see the notes after them."], "notes_on_the_results": {"doubts": ["In rev-vdW-DF2 2 of 5 starts of TiI4* on the clean face didn't stay as they were. The lowest of those became TiI3* + I*, 0.71 eV below the given state, which may be short-lived.", "Si* on the clean face moves an atom of the slab by 0.77 Å, so it doesn't simply lie on the face as that was cut."]}, "run_times": ["a search for a fragment's layers with the learned potential PET-MAD (102 atoms): 2,171 s on 16 vCPUs (AMD EPYC).", "anneals by molecular dynamics, and relaxations with a learned potential, and not DFT (84 atoms): 143 s on one shared H100.", "relaxations with a learned potential, and not DFT (84 atoms): 1 s on one shared H100.", "rev-vdW-DF2 relaxation of a slab in our DFT code, 3 runs (84 atoms): 62 to 93 s each on 16 vCPUs (AMD EPYC, Intel Xeon).", "rev-vdW-DF2 single point on a slab in our DFT code, with a search for lower electronic states, 4 runs (84 to 90 atoms): 19 to 446 s each on 16 vCPUs (AMD EPYC, Intel Xeon).", "a search for a fragment's poses with the learned potential PET-MAD (89 atoms): 1,586 s on 16 vCPUs (Intel Xeon).", "a search for a step's saddles with the learned potential PET-MAD (90 atoms): 1,813 s on 16 vCPUs (AMD EPYC).", "rev-vdW-DF2 search for a saddle and its ends in our DFT code, with the learned potential PET-MAD choosing the steps (90 atoms): 1,051 s on 16 vCPUs (AMD EPYC).", "r²SCAN+rVV10 single point on a slab in our DFT code, with a search for lower electronic states, 2 runs (84 to 90 atoms): 125 to 171 s each on 16 vCPUs (AMD EPYC).", "optB88-vdW single point on a slab in our DFT code, with a search for lower electronic states, 2 runs (84 to 90 atoms): 71 to 86 s each on 16 vCPUs (Intel Xeon).", "RPBE single point on a slab in our DFT code, with a search for lower electronic states, 2 runs (84 to 90 atoms): 77 to 90 s each on 16 vCPUs (Intel Xeon).", "rev-vdW-DF2 force constants of an adsorbate by finite differences in our DFT code (90 atoms): 464 s on 16 vCPUs (AMD EPYC)."]}